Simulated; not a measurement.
{"material": "amorphous SiO₂/largely crystalline HfO₂ with an oxide layer of 75% Sn and 25% Ca", "family": "dipole layers between amorphous silica and largely crystalline hafnia", "design": {"dopant": "Ca", "codopant": "Sn", "share": 75}, "added_cations_1e14_per_cm2": {"Ca": 1.81, "Sn": 5.44}, "method": "Learned potentials made this structure. NEP89 quenched the two films, and PET-MAD relaxed them, and then, with every mass set to 25 u, melted the middle of the stack at 5000 K, held it at 3200 K for 4.5 ps, cooled it to 1400 K in 9 ps and then to 100 K, and relaxed it. r²SCAN at 500 eV (PAW, Γ point, dipole correction) then relaxed it for up to 12 steps, towards 0.12 eV/Å. Atoms tagged 0 stayed where the potentials put them, and those tagged 2 moved as one body. The undoped stacks' and crystalline oxides' values were calculated beforehand in the DFT code, with the same PAW files. A threshold shift is the vacuum step of a blank, which is the same stack with a layer of HfO₂, less this stack's.", "check_against_measurements": "This method missed its check: for six elements, differences between mean shifts were 0.32 V off, where 0.25 was allowed and predicting no change gives 0.44. That supports a large change's direction, and not its size. The other quantities are unchecked. No measured shift was compared for Ca. No measured shift was compared for Sn.", "limits": "There is no silicon channel, gate metal or fixed charge, and the layer was put at the interface by hand. The potentials have no explicit long-range electrostatics. PET-MAD's energies favour large dipoles more than r²SCAN's do, so it probably exaggerates differences between layers. The slab's free faces can set its gap. The melt's height is fixed by an assumed volume for each oxide, which the added thickness mostly repeats.", "note": "This is one small glass. Its step scatters from glass to glass by 0.6 to 1.2 V, depending on the layer, so only the mean of many is a prediction. A state's shares are as the DFT code divides it among the atoms, and another division would give other shares.", "zero_of_the_shifts": "The blank only adds HfO₂ to HfO₂, which should shift nothing, yet its vacuum step lies 0.26 ± 0.05 V from that of the stack with no layer, for an unknown cause. So the zero of these shifts is unsure by about that much, and those from the blank were mostly more negative than the measured ones. This layer's mean shift is negative from the blank and positive from the stack with no layer, so the calculation doesn't show which way it moves a threshold.", "threshold_shift_of_all_cells_V": {"mean": -0.205, "standard_error": 0.081, "cells": 120, "mean_from_the_stack_with_no_layer": 0.043}, "r2SCAN": {"vacuum_step_hafnia_less_silica_eV": -1.217, "slab_gap_eV": 2.6, "highest_filled_state_shares": {"Si": 0.03, "O": 0.94, "Hf": 0.0, "Ca": 0.02, "Sn": 0.0}, "lowest_empty_state_shares": {"Si": 0.03, "O": 0.6, "Hf": 0.03, "Ca": 0.01, "Sn": 0.33}, "threshold_shift_V": -0.024, "largest_force_left_eV_per_angstrom": 0.091, "dopants": {"Ca": {"effective_coordination_number": 5.88, "oxygen_bond_angstrom": 2.415, "share_of_its_oxygens_on_Si": 0.57, "share_of_its_oxygens_on_Hf": 0.36}, "Sn": {"effective_coordination_number": 5.06, "oxygen_bond_angstrom": 2.029, "share_of_its_oxygens_on_Si": 0.35, "share_of_its_oxygens_on_Hf": 0.52}}, "Si_O_Si_bridges": 43, "oxygens_on_one_Si": 10, "O_O_bonds": 0}, "structure_from_the_learned_potentials": {"cell_angstrom": [10.5, 10.5, 29.0], "elements": "Si Si O O O O Si Si O Si Si Si O O Si O O O O O Si Si Si O Si Si O O Si Si O Si O O O O O Si Si O O O O O O O O O O O Si O Si O O O Si O O O Si O O O O O O O O Si Si O O O O O Hf Hf Hf O O O Hf O O O O O Hf O Hf O Hf O O O O Hf O O Hf O Hf Hf Hf O O Hf Hf O Hf O O O O O Hf O O O O O Hf Hf Hf O Hf O Hf O O O O O O Hf O O O O O Hf O Hf Ca O Sn O Sn O O O Sn O O Sn O O O O Ca O O O Sn Sn", "tags": "1110111010001000001010101001111100010000111001100100101001011110011001011121111112121222212121211222122211121122221211122121211222111122222211211111111111111111111111", "positions_angstrom": [[0.504, 1.131, 10.662], [8.248, 0.994, 9.133], [1.643, 5.847, 9.637], [2.651, 1.291, 7.161], [2.75, 0.542, 14.933], [7.873, 0.116, 11.88], [3.872, 9.788, 14.614], [8.625, 1.405, 6.052], [9.285, 5.797, 16.506], [2.862, 2.906, 7.092], [1.826, 6.92, 8.445], [10.411, 3.842, 6.002], [4.758, 6.717, 12.188], [6.499, 3.457, 7.325], [7.624, 4.631, 7.369], [4.256, 3.054, 6.17], [7.015, 5.874, 6.545], [8.949, 10.359, 5.629], [4.975, 0.32, 13.84], [7.37, 8.236, 5.504], [8.868, 1.064, 12.922], [3.783, 0.12, 7.199], [2.955, 2.95, 10.063], [3.461, 9.398, 6.168], [8.101, 9.015, 11.606], [7.291, 8.768, 8.71], [8.755, 1.414, 7.695], [9.257, 6.228, 12.358], [9.711, 4.715, 12.399], [7.598, 3.897, 10.198], [7.731, 2.215, 13.17], [3.51, 7.75, 12.206], [2.096, 7.242, 5.298], [6.136, 8.044, 7.82], [7.091, 1.838, 5.566], [2.209, 6.762, 12.064], [9.135, 4.276, 6.915], [0.604, 6.722, 5.786], [6.324, 7.329, 6.356], [3.176, 3.6, 8.55], [4.208, 9.191, 16.031], [1.355, 2.47, 10.2], [7.547, 2.271, 9.856], [7.843, 4.937, 8.933], [9.776, 2.42, 5.42], [7.551, 8.309, 10.243], [1.646, 8.395, 9.102], [1.421, 3.504, 6.585], [3.222, 7.095, 7.621], [8.812, 3.998, 11.266], [3.409, 7.758, 6.143], [8.639, 8.682, 7.751], [9.165, 7.644, 13.081], [4.869, 7.239, 5.634], [4.012, 1.871, 10.468], [10.0, 7.893, 5.521], [8.78, 8.806, 6.102], [1.654, 10.488, 10.552], [7.026, 10.352, 8.958], [6.125, 4.081, 10.815], [1.899, 5.453, 11.178], [4.418, 3.084, 13.067], [3.155, 4.371, 11.058], [5.224, 0.85, 6.974], [3.758, 9.966, 8.66], [0.753, 4.626, 11.948], [3.598, 8.737, 10.916], [0.204, 5.249, 5.165], [0.657, 6.54, 7.403], [2.665, 9.46, 9.796], [5.748, 2.313, 6.453], [9.691, 0.626, 9.803], [8.962, 2.123, 19.512], [0.911, 0.789, 17.956], [7.958, 2.416, 23.829], [0.697, 4.13, 18.035], [7.87, 6.109, 17.893], [4.964, 4.259, 19.771], [5.137, 7.644, 19.696], [3.391, 8.655, 13.528], [5.899, 2.414, 20.254], [2.708, 5.921, 23.823], [10.402, 7.762, 19.649], [10.4, 2.419, 23.772], [0.733, 9.36, 16.131], [7.96, 5.915, 23.824], [2.701, 9.42, 23.827], [10.353, 7.672, 21.816], [9.104, 7.668, 23.402], [6.56, 7.733, 18.186], [6.517, 9.416, 22.302], [0.991, 2.436, 20.121], [9.105, 0.665, 23.404], [1.027, 5.833, 20.126], [7.631, 4.163, 22.013], [3.892, 5.9, 17.072], [6.418, 9.422, 20.178], [3.852, 0.667, 23.402], [5.104, 0.666, 21.818], [7.633, 0.664, 22.016], [2.153, 2.444, 17.868], [5.104, 7.665, 21.815], [3.852, 7.669, 23.399], [3.854, 4.168, 23.404], [10.41, 0.669, 19.716], [8.744, 0.472, 17.326], [3.758, 6.197, 19.667], [1.268, 5.921, 22.296], [7.679, 9.465, 18.418], [9.816, 7.67, 14.501], [6.518, 5.915, 22.301], [7.632, 7.667, 22.014], [5.104, 4.166, 21.819], [10.355, 0.667, 21.816], [1.071, 9.449, 20.196], [10.4, 5.92, 23.769], [2.296, 5.709, 18.276], [6.615, 5.022, 13.551], [5.863, 2.819, 15.47], [2.382, 7.671, 22.008], [2.383, 0.67, 22.011], [3.543, 1.193, 18.488], [6.517, 2.413, 22.302], [7.657, 2.356, 17.979], [1.265, 9.421, 22.297], [3.146, 3.873, 18.922], [5.012, 0.535, 19.659], [10.396, 9.421, 23.772], [1.268, 2.419, 22.299], [2.706, 2.42, 23.828], [1.284, 7.522, 18.112], [9.122, 7.979, 17.719], [9.108, 6.176, 19.63], [8.318, 4.212, 18.537], [5.142, 9.416, 23.77], [9.105, 4.164, 23.4], [5.148, 2.416, 23.776], [5.15, 5.92, 23.775], [7.953, 9.416, 23.835], [2.382, 4.169, 22.013], [6.284, 5.81, 20.099], [10.001, 4.219, 19.719], [10.354, 4.165, 21.814], [0.098, 7.451, 16.282], [5.714, 1.446, 11.751], [7.595, 8.164, 12.909], [7.528, 3.669, 14.605], [6.445, 0.64, 18.243], [5.021, 4.438, 16.493], [9.315, 0.429, 14.327], [6.807, 5.281, 16.273], [9.692, 8.721, 11.915], [4.124, 1.993, 14.689], [9.096, 9.502, 19.777], [9.545, 4.173, 13.967], [10.416, 4.213, 15.996], [3.39, 3.147, 16.228], [5.837, 3.564, 18.096], [0.809, 2.402, 15.988], [8.618, 2.98, 16.182], [2.643, 9.561, 17.574], [10.256, 1.424, 12.104], [4.015, 9.227, 19.355], [1.282, 5.744, 16.077], [5.102, 4.802, 12.318], [10.322, 0.599, 16.041]]}, "structure_after_r2SCAN": {"cell_angstrom": [10.5, 10.5, 29.0], "elements": "Si Si O O O O Si Si O Si Si Si O O Si O O O O O Si Si Si O Si Si O O Si Si O Si O O O O O Si Si O O O O O O O O O O O Si O Si O O O Si O O O Si O O O O O O O O Si Si O O O O O Hf Hf Hf O O O Hf O O O O O Hf O Hf O Hf O O O O Hf O O Hf O Hf Hf Hf O O Hf Hf O Hf O O O O O Hf O O O O O Hf Hf Hf O Hf O Hf O O O O O O Hf O O O O O Hf O Hf Ca O Sn O Sn O O O Sn O O Sn O O O O Ca O O O Sn Sn", "tags": "1110111010001000001010101001111100010000111001100100101001011110011001011121111112121222212121211222122211121122221211122121211222111122222211211111111111111111111111", "positions_angstrom": [[0.555, 1.091, 10.636], [8.27, 0.97, 9.128], [1.696, 5.827, 9.614], [2.651, 1.291, 7.161], [3.002, 0.364, 14.947], [7.976, 0.038, 11.85], [4.117, 9.648, 14.486], [8.625, 1.405, 6.052], [9.651, 5.548, 16.401], [2.862, 2.906, 7.092], [1.826, 6.92, 8.445], [10.411, 3.842, 6.002], [4.823, 6.625, 12.091], [6.499, 3.457, 7.325], [7.624, 4.631, 7.369], [4.256, 3.054, 6.17], [7.015, 5.874, 6.545], [8.949, 10.359, 5.629], [5.106, 0.213, 13.632], [7.37, 8.236, 5.504], [8.979, 0.95, 12.903], [3.783, 0.12, 7.199], [2.996, 2.904, 10.038], [3.461, 9.398, 6.168], [8.156, 8.939, 11.586], [7.291, 8.768, 8.71], [8.755, 1.414, 7.695], [9.198, 6.095, 12.217], [9.77, 4.619, 12.289], [7.631, 3.854, 10.165], [7.884, 2.122, 13.147], [3.58, 7.657, 12.132], [2.096, 7.242, 5.298], [6.136, 8.044, 7.82], [7.091, 1.838, 5.566], [2.266, 6.684, 12.053], [9.135, 4.276, 6.915], [0.604, 6.722, 5.786], [6.324, 7.329, 6.356], [3.176, 3.6, 8.55], [4.581, 9.002, 15.838], [1.402, 2.422, 10.166], [7.531, 2.233, 9.823], [7.843, 4.937, 8.933], [9.776, 2.42, 5.42], [7.532, 8.283, 10.233], [1.624, 8.392, 9.086], [1.421, 3.504, 6.585], [3.222, 7.095, 7.621], [8.897, 3.857, 11.172], [3.409, 7.758, 6.143], [8.639, 8.682, 7.751], [9.23, 7.502, 12.971], [4.869, 7.239, 5.634], [4.065, 1.822, 10.387], [10.0, 7.893, 5.521], [8.78, 8.806, 6.102], [1.695, 10.443, 10.56], [7.026, 10.352, 8.958], [6.183, 4.036, 10.822], [1.962, 5.4, 11.136], [4.378, 2.979, 12.967], [3.208, 4.318, 11.023], [5.224, 0.85, 6.974], [3.758, 9.966, 8.66], [0.812, 4.569, 11.874], [3.627, 8.636, 10.838], [0.204, 5.249, 5.165], [0.657, 6.54, 7.403], [2.681, 9.421, 9.777], [5.748, 2.313, 6.453], [9.725, 0.619, 9.782], [9.41, 1.97, 19.377], [1.35, 0.517, 17.679], [8.437, 2.169, 23.519], [1.044, 3.907, 17.788], [8.216, 5.882, 17.755], [5.349, 4.069, 19.489], [5.538, 7.433, 19.397], [3.482, 8.566, 13.441], [6.485, 2.177, 19.886], [3.187, 5.673, 23.513], [10.821, 7.536, 19.377], [10.879, 2.172, 23.462], [1.048, 9.107, 15.853], [8.439, 5.667, 23.514], [3.18, 9.172, 23.516], [10.832, 7.424, 21.505], [9.584, 7.42, 23.092], [6.933, 7.527, 17.886], [6.997, 9.168, 21.992], [1.478, 2.139, 19.783], [9.584, 0.418, 23.094], [1.474, 5.619, 19.838], [8.11, 3.915, 21.702], [4.226, 5.774, 16.765], [6.852, 9.179, 19.887], [4.331, 0.42, 23.092], [5.583, 0.419, 21.507], [8.112, 0.416, 21.706], [2.506, 2.217, 17.737], [5.583, 7.418, 21.505], [4.331, 7.421, 23.089], [4.333, 3.921, 23.094], [10.762, 0.406, 19.39], [9.29, 0.284, 17.338], [4.192, 5.97, 19.352], [1.747, 5.673, 21.986], [8.099, 9.219, 18.179], [9.973, 7.435, 14.339], [6.997, 5.667, 21.991], [8.111, 7.42, 21.704], [5.583, 3.919, 21.509], [10.834, 0.42, 21.506], [1.501, 9.214, 19.871], [10.88, 5.672, 23.459], [2.659, 5.477, 17.997], [6.546, 4.841, 13.613], [6.056, 2.608, 15.281], [2.861, 7.424, 21.698], [2.862, 0.423, 21.7], [3.968, 1.009, 18.27], [6.996, 2.166, 21.992], [7.984, 2.149, 17.915], [1.744, 9.173, 21.987], [3.515, 3.687, 18.717], [5.439, 0.302, 19.366], [10.875, 9.173, 23.461], [1.748, 2.172, 21.989], [3.186, 2.172, 23.518], [1.672, 7.284, 17.815], [9.511, 7.751, 17.514], [9.53, 5.946, 19.417], [8.619, 3.998, 18.422], [5.622, 9.168, 23.459], [9.584, 3.917, 23.089], [5.628, 2.168, 23.466], [5.63, 5.672, 23.465], [8.432, 9.169, 23.524], [2.862, 3.922, 21.702], [6.726, 5.602, 19.761], [10.37, 3.989, 19.471], [10.834, 3.918, 21.504], [0.435, 7.194, 16.032], [5.806, 1.42, 11.625], [7.681, 8.091, 12.902], [7.732, 3.571, 14.57], [6.838, 0.367, 17.929], [5.318, 4.29, 16.224], [9.451, 0.237, 14.267], [7.185, 5.038, 16.095], [9.746, 8.58, 11.807], [4.289, 1.856, 14.574], [9.491, 9.234, 19.586], [9.662, 4.093, 13.856], [10.705, 3.966, 15.796], [3.614, 3.037, 16.087], [6.145, 3.39, 17.817], [1.093, 2.181, 15.727], [8.882, 2.763, 16.08], [2.997, 9.344, 17.363], [10.36, 1.35, 12.097], [4.428, 9.019, 19.098], [1.589, 5.486, 15.763], [5.11, 4.711, 12.304], [10.694, 0.37, 15.833]]}, "run_times": ["melt and quench of 2 cells with the learned potential PET-MAD, 64 runs (166 atoms): 2,030 to 5,473 s each on 4 vCPUs (AMD EPYC, Intel Xeon).", "r²SCAN relaxation, 126 runs (166 atoms): 122 to 878 s each on 16 vCPUs (AMD EPYC, Intel Xeon).", "HSE06 single point, 4 runs (166 atoms): 543 to 712 s each on 16 vCPUs (AMD EPYC, Intel Xeon)."]}